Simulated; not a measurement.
{"formula": "SnSe", "space_group": "Cmcm", "property": "point defect", "of": {"defect": "F on Se's site"}, "method": {"name": "DD-RSH-CAM supercell at one k-point, with the atoms held where r²SCAN+rVV10 left them after a search in PBEsol, and corrected for its size", "program": "VASP 6.6.1, with our DFT code for the band gap and the permittivities, and pydefect 0.10.1 for the correction", "known_error": "Seventeen donors' levels were 0.19 eV from measured ones on average, but the six deeper than 0.1 eV were 0.4 off and the worst 1.7."}, "notes": ["Charges from +1 to −1 were calculated, in a supercell of 48 atoms whose images lie 11.8 Å apart. There, at one mean-value k-point, away from Γ, VASP relaxed nine defect structures with PBEsol, and then, with r²SCAN+rVV10, the best at each charge that the defect held. A relaxation stops, often at its first step in the second functional, once it is predicted to gain under 4 meV more in the first or 8 meV in the second, and that gain is counted. One that runs out of steps may have up to 50 meV left. The size correction (after Kumagai and Oba) uses a static permittivity taken as 21 to over 200 by axis. In our DFT code's perturbation theory with r²SCAN a polar vibration is imaginary, at 68i cm⁻¹, so the crystal has no static permittivity of its own, and that vibration is taken as real and very soft.", "Only the nearest neighbours are listed, so longer bonds may be left out.", "A shallow level's depth isn't the hybrid's own, since the model takes its mass and permittivity from the study in r²SCAN.", "The remaining notes are on the crystal's structure and ground state.", "A real form can lie above another if it is made at high pressure or temperature. DFT can also misrank two forms, as r²SCAN puts rutile above anatase, and hcp Co above bcc."], "caution": "Some of these results are doubtful; see the notes after them.", "structure": {"cell": {"a": 4.249, "b": 11.787, "c": 4.224}, "sites": [["Sn", "4c", 0, 0.1252, 0.25], ["Se", "4c", 0, 0.3547, 0.25]], "relaxed_in": "r²SCAN+rVV10", "starting_structure": "a calculated one from the Materials Project"}, "values": {"host_band_gap_eV": 0.33, "stable_charges": [1, 0], "transition_levels": [{"charges": "+1/0", "above_valence_band_eV": 0.33, "below_conduction_band_eV": 0.0, "kind": "shallow donor"}]}, "ground_state": {"method": "r²SCAN+rVV10", "program": "our DFT code", "energy_above_hull_meV_per_atom": 20, "magnetic_order": "none"}, "notes_on_the_results": {"notes": ["By its imaginary polar vibration the perfect crystal would distort at 0 K, and these numbers are for the undistorted form.", "VASP then ran DD-RSH-CAM on three of the defect's structures and on the perfect cell, with the atoms held. Those are the states that were stable in r²SCAN or might become so, and the hybrid hasn't tested any other charge. The valence-band top is the perfect cell's highest level, moved by r²SCAN's step from its k-point to the true top, and the gap of 0.3 eV is DD-RSH-CAM's by our DFT code. These values leave out spin–orbit coupling, which narrows the ground state's gap by 0.03 eV. DD-RSH-CAM's share of exact exchange falls from 100% at short range to 5% at long range, which is the inverse of the crystal's electronic permittivity, and is half way between at 0.4 Å.", "As the Fermi level rises through the gap, the defect's charge goes from +1 to 0. (+1/0) is shallow: no deeper state of its electron was found, and a hydrogen-like model with a calculated band mass of 0.2 free-electron masses binds it by under 0.01 eV. No negative state was found to be stable in the gap (though the crossing (+1/−1) lies only 0.38 eV inside the conduction band).", "Counting from the valence-band top, the study from r²SCAN+rVV10's energies, in HSE06's gap of 0.5 eV, has (+1/0) shallow, under 0.01 eV from the conduction-band bottom by a hydrogen-like model.", "At a charge of +1, it has 3 Sn at 2.17 to 2.78 Å, where Se had 5 Sn at 2.70 to 3.01 Å (of which 2 Sn are now 3.86 to 3.94 Å away), and lies 0.8 Å off the site.", "In DD-RSH-CAM some of the charge is in a band at a charge of 0, so that state is left out.", "These further numbers aren't settled. A state at a charge of 0 isn't counted, since some of the charge is in a band. If it is counted, then by DD-RSH-CAM's own states, at +1, 0 and −1, (+1/0) lies 0.65 eV inside the conduction band. The energy of so spread an electron depends on the cell. At its one k-point, the perfect crystal's lowest empty level lies 0.80 eV above the conduction-band bottom, and the electron gains up to 0.09 eV by exchange with itself.", "The remaining notes are on the crystal's structure and ground state.", "The crystal lies 20 meV per atom above another structure of this formula, one from the Materials Project in space group Pnma.", "In r²SCAN+rVV10, a gap as narrow as this crystal's is often half the real one, or less."]}, "run_times": {"this_property": ["Our DFT code, r²SCAN DFPT permittivity and Born charges with their ground state (4 atoms, 420 k-points, 990-point k-mesh for the density and further k-points of its own for the field's response): 67 s on 16 vCPUs (AMD EPYC).", "Our DFT code, RPA@r²SCAN dielectric matrix at one q-point with its ground state (4 atoms, 6 k-points, 949 empty bands, 150 eV screening cutoff): 8 s on 16 vCPUs (AMD EPYC).", "Our DFT code, DD-RSH-CAM single point (4 atoms, 189 k-points): 37 s on 16 vCPUs (AMD EPYC).", "Our DFT code, DD-RSH-CAM's screened stand-in single point with band energies, 3 runs (4 atoms, 189 k-points): from 70 s (bands at 8 k-points) to 85 s (bands at 9 k-points) on 16 vCPUs (AMD EPYC), summing to 4.0 min.", "Our DFT code, r²SCAN single point, 2 runs (4 atoms): 4 s (120 k-points) and 7 s (420 k-points) on 4 vCPUs (AMD EPYC).", "Our DFT code, r²SCAN single point with band energies, 4 runs (4 atoms): from 5 s (192 k-points, bands at 4 k-points) to 12 s (216 k-points, bands at 203 k-points) on 4 vCPUs (AMD EPYC), summing to 30 s.", "Our DFT code, HSE06 single point with band energies (4 atoms, 189 k-points, bands at 10 k-points): 87 s on 16 vCPUs (AMD EPYC).", "Our DFT code, r²SCAN DFPT Γ-point phonons, permittivity and Born charges with their ground state (4 atoms, 420 k-points, 990-point k-mesh for the density and further k-points of its own for the field's response): 77 s on 16 vCPUs (AMD EPYC).", "pydefect, finite-size charge corrections, 10 runs: 2 to 4 s each on 4 vCPUs (AMD EPYC), summing to 29 s.", "Its runs, timed or not, include those on the perfect crystal, and the semilocal search for the defect's structures."]}}